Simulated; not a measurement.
{"formula": "Pb2TmSbO6", "space_group": "C2/m", "property": "refractive index and optical absorption", "method": {"name": "r²SCAN by independent particles, moved to HSE06's gap, without excitons, local fields, phonons or spin–orbit coupling", "program": "our DFT code"}, "notes": ["If p, d or f levels of Pb and Sb form a band edge, spin–orbit coupling mixes them, which can shrink the spread between polarisations. The 4f electrons of Tm are held in the core, so every transition from or to them is missing, and the real crystal can absorb light below these onsets.", "The onsets share the error of HSE06's gap. In our tests on 56 compounds of Tl, Pb or Bi, HSE06 without spin–orbit coupling missed the measured gap by 0.5 eV on average, and was usually too wide.", "Coordinates of k are in the reciprocal axes of the conventional cell.", "The remaining notes are on the crystal's structure and ground state.", "A real form can lie above another if it is made at high pressure or temperature. DFT can also misrank two forms, as r²SCAN puts rutile above anatase, and hcp Co above bcc.", "Tm is calculated as trivalent, with its 4f electrons held in the core, so their moment and levels are left out. Its PAW file is pslibrary's, regenerated with an added f projector that was set by agreement with VASP.", "Tm's empty 4f level may really lie below the conduction band, and narrow the gap.", "The gap in r²SCAN is usually too narrow, unless a real 4f level lies inside it.", "With spin–orbit coupling a gap in r²SCAN is usually too narrow, so it needn't be nearer the real one than the gap without.", "The ground state's values with spin–orbit coupling are our DFT code's without it, plus the changes that VASP finds in r²SCAN, since our DFT code can't add it with our PAW files that hold 4f electrons in the core."], "caution": "Some of these results are doubtful; see the notes after them.", "structure": {"cell": {"a": 10.004, "b": 5.821, "c": 5.889, "beta": 125.11}, "sites": [["Pb", "4i", 0.2466, 0, 0.7281], ["Tm", "2a", 0, 0, 0], ["Sb", "2d", 0, 0.5, 0.5], ["O", "4i", 0.264, 0, 0.1956], ["O", "8j", 0.0431, 0.2593, 0.3083]], "relaxed_in": "r²SCAN", "starting_structure": "a calculated one from the Materials Project"}, "values": {"refractive_index_at_long_wavelengths": 2.25, "electronic_permittivity": 5.08, "refractive_index_at_589_nm": 2.33, "refractive_index_at_589_nm_by_polarisation": {"at 52° from c": 2.33, "along b": 2.33, "at 17° from a": 2.34}, "birefringence_at_long_wavelengths": 0.012, "birefringence_at_589_nm": 0.012, "abbe_number": 22, "onset_of_direct_absorption_at_1_per_μm_eV": 3.58, "onset_above_band_gap_eV": 0.16, "onset_of_direct_absorption_at_10_per_μm_eV": 4.46, "direct_absorption_at_589_nm_per_μm": 0, "efficiency_of_an_ideal_solar_cell_0.5_μm_thick_by_direct_absorption_percent": 0.8}, "ground_state": {"method": "r²SCAN", "program": "our DFT code", "energy_above_hull_meV_per_atom": 24, "magnetic_order_without_4f_moments": "none"}, "notes_on_the_results": {"notes": ["Every transition is moved up by 0.63 eV, which makes the least direct gap 3.54 eV, as in HSE06. The band gap in HSE06 is 3.42 eV, and without phonons nothing is absorbed between the two.", "The transition across r²SCAN's least direct gap, at the zone-boundary point k = (1, 0, 0), is allowed: its Kane energy 2|p|²/m is 2.82 eV, as a mean over polarisations.", "Some polarisation reaches 1 per μm at 3.54 eV, and at 4.16 eV all of them do, a spread of 0.62 eV. The first polarisation lies perpendicular to the bc plane and the last along b, 90° apart.", "Up to 11 eV, the mean ε₂, smoothed by 0.1 eV, has peaks of 8.3 at 7.0 eV and 5.1 at 8.9 eV.", "Spin–orbit coupling, which is left out, narrows the least direct gap by an estimated 0.26 eV, and may move the onsets by as much.", "The remaining notes are on the crystal's structure and ground state.", "Another structure of this formula, one from the Materials Project in space group C2/c, lies 7 meV per atom below the crystal.", "The ground state's band edges weren't searched for again with spin–orbit coupling, so its gap with that may be too wide."], "on_the_method": {"known_error": "We have no test with 4f electrons held in the core, and in our tests on 54 other crystals with direct gaps over 1.2 eV, it missed the refractive index measured below the gap by 3% on average."}}, "run_times": {"this_property": ["Our DFT code, HSE06 single point with band energies (10 atoms, 4×4×4 k-mesh, bands at 1 k-point): 37 s on 16 vCPUs (AMD EPYC).", "Our DFT code, r²SCAN single point with independent-particle optics, 2 runs (10 atoms, 5×5×5 k-mesh): 15 s (1 k-point for the optics, 22 empty bands) and 3.6 min (36 empty bands, k·p interpolation between the k-points) on 4 vCPUs (AMD EPYC).", "Together these used 25 vCPU-minutes."]}}